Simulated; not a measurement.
{"series": "Responses to fields and strains: Al0.67Sc0.33N with n In on cation sites, in a cell of 48 formula units, stress-free", "what_changes": "the number n", "about": "These values are gathered from the members' own records, and the series may have further members that aren't given here. A pair of members is compared in the methods that have both. The methods disagree on it if two put it in opposite orders, each by more than any stated margin, and it's otherwise too close to tell if one is within that margin. Signs are counted likewise. A percentage is null where the mean size is within the margin. Agreement between methods doesn't show that they're right.", "quantities": [{"quantity": "the wurtzite phase's static permittivity along c", "methods_and_checks": ["DFT, for one domain at 0 K, from structures that the learned potential PET-MAD proposed. Each functional has its own relaxations. Against measurements, the static permittivity of stress-free cells in r²SCAN+rVV10 had errors of −35 to +15% (9 values) in AlN and its alloys."], "members": [{"member": "n = 0 (Al32Sc16N48)", "r²SCAN+rVV10": 12.93, "r²SCAN": 12.89, "PBEsol": 13.91, "LDA": 13.76, "HSE06": 12.78}, {"member": "n = 1 (Al31Sc16InN48)", "r²SCAN+rVV10": 12.93, "r²SCAN": 12.89, "PBEsol": 13.9, "LDA": 13.74, "HSE06": 12.75}, {"member": "n = 2 (Al30Sc16In2N48)", "r²SCAN+rVV10": 13.03, "r²SCAN": 12.99, "PBEsol": 13.98, "LDA": 13.82, "HSE06": 12.82}, {"member": "n = 4 (Al28Sc16In4N48)", "r²SCAN+rVV10": 13.0, "r²SCAN": 12.99, "PBEsol": 13.9, "LDA": 13.71, "HSE06": 12.76}, {"member": "n = 6 (Al26Sc16In6N48)", "r²SCAN+rVV10": 13.25, "r²SCAN": 13.23, "PBEsol": 14.1, "LDA": 13.89, "HSE06": 12.95}, {"member": "n = 8 (Al24Sc16In8N48)", "r²SCAN+rVV10": 13.19, "r²SCAN": 13.18, "PBEsol": 14.02, "LDA": 13.8, "HSE06": 12.86}], "agreement": {"margin": 0.05, "all methods": {"on_each_member's_sign": {"agree": 6, "disagree": 0}, "on_each_pair's_order": {"agree": 7, "disagree": 0, "too_close_to_tell": 8}}, "r²SCAN against r²SCAN+rVV10": {"on_each_member's_sign": {"agree": 6, "disagree": 0}, "on_each_pair's_order": {"agree": 12, "disagree": 0, "too_close_to_tell": 3}, "mean_difference": -0.0267, "mean_absolute_difference_as_percent_of_the_mean_size": 0.2, "mean_absolute_difference_in_changes_between_members_as_percent_of_their_mean_size": 10.8}, "PBEsol against r²SCAN+rVV10": {"on_each_member's_sign": {"agree": 6, "disagree": 0}, "on_each_pair's_order": {"agree": 10, "disagree": 0, "too_close_to_tell": 5}, "mean_difference": 0.913, "mean_absolute_difference_as_percent_of_the_mean_size": 7.0, "mean_absolute_difference_in_changes_between_members_as_percent_of_their_mean_size": 48.1}, "LDA against r²SCAN+rVV10": {"on_each_member's_sign": {"agree": 6, "disagree": 0}, "on_each_pair's_order": {"agree": 9, "disagree": 0, "too_close_to_tell": 6}, "mean_difference": 0.732, "mean_absolute_difference_as_percent_of_the_mean_size": 5.6, "mean_absolute_difference_in_changes_between_members_as_percent_of_their_mean_size": 70.1}, "HSE06 against r²SCAN+rVV10": {"on_each_member's_sign": {"agree": 6, "disagree": 0}, "on_each_pair's_order": {"agree": 9, "disagree": 0, "too_close_to_tell": 6}, "mean_difference": -0.235, "mean_absolute_difference_as_percent_of_the_mean_size": 1.8, "mean_absolute_difference_in_changes_between_members_as_percent_of_their_mean_size": 53.5}}}, {"quantity": "the wurtzite phase's e33, in C/m²", "methods_and_checks": ["DFT, for one domain at 0 K, from structures that the learned potential PET-MAD proposed. Each functional has its own relaxations. Against measurements, the constants e of stress-free cells in r²SCAN+rVV10 had errors of −13 to +24% (14 values) in AlN and its alloys."], "members": [{"member": "n = 0 (Al32Sc16N48)", "r²SCAN+rVV10": 2.52, "r²SCAN": 2.41, "PBEsol": 2.69, "LDA": 2.85, "HSE06": 2.53}, {"member": "n = 1 (Al31Sc16InN48)", "r²SCAN+rVV10": 2.5, "r²SCAN": 2.39, "PBEsol": 2.64, "LDA": 2.81, "HSE06": 2.49}, {"member": "n = 2 (Al30Sc16In2N48)", "r²SCAN+rVV10": 2.48, "r²SCAN": 2.37, "PBEsol": 2.61, "LDA": 2.79, "HSE06": 2.47}, {"member": "n = 4 (Al28Sc16In4N48)", "r²SCAN+rVV10": 2.35, "r²SCAN": 2.25, "PBEsol": 2.45, "LDA": 2.61, "HSE06": 2.33}, {"member": "n = 6 (Al26Sc16In6N48)", "r²SCAN+rVV10": 2.35, "r²SCAN": 2.24, "PBEsol": 2.41, "LDA": 2.56, "HSE06": 2.31}, {"member": "n = 8 (Al24Sc16In8N48)", "r²SCAN+rVV10": 2.27, "r²SCAN": 2.16, "PBEsol": 2.31, "LDA": 2.46, "HSE06": 2.21}], "agreement": {"margin": 0.015, "all methods": {"on_each_member's_sign": {"agree": 6, "disagree": 0}, "on_each_pair's_order": {"agree": 14, "disagree": 0, "too_close_to_tell": 1}}, "r²SCAN against r²SCAN+rVV10": {"on_each_member's_sign": {"agree": 6, "disagree": 0}, "on_each_pair's_order": {"agree": 14, "disagree": 0, "too_close_to_tell": 1}, "mean_difference": -0.108, "mean_absolute_difference_as_percent_of_the_mean_size": 4.5, "mean_absolute_difference_in_changes_between_members_as_percent_of_their_mean_size": 2.7}, "PBEsol against r²SCAN+rVV10": {"on_each_member's_sign": {"agree": 6, "disagree": 0}, "on_each_pair's_order": {"agree": 14, "disagree": 0, "too_close_to_tell": 1}, "mean_difference": 0.107, "mean_absolute_difference_as_percent_of_the_mean_size": 4.4, "mean_absolute_difference_in_changes_between_members_as_percent_of_their_mean_size": 50.3}, "LDA against r²SCAN+rVV10": {"on_each_member's_sign": {"agree": 6, "disagree": 0}, "on_each_pair's_order": {"agree": 14, "disagree": 0, "too_close_to_tell": 1}, "mean_difference": 0.268, "mean_absolute_difference_as_percent_of_the_mean_size": 11.1, "mean_absolute_difference_in_changes_between_members_as_percent_of_their_mean_size": 57.4}, "HSE06 against r²SCAN+rVV10": {"on_each_member's_sign": {"agree": 6, "disagree": 0}, "on_each_pair's_order": {"agree": 14, "disagree": 0, "too_close_to_tell": 1}, "mean_difference": -0.0217, "mean_absolute_difference_as_percent_of_the_mean_size": 1.0, "mean_absolute_difference_in_changes_between_members_as_percent_of_their_mean_size": 24.6}}}, {"quantity": "the wurtzite phase's d33 with its plane clamped, in pm/V", "methods_and_checks": ["DFT, for one domain at 0 K, from structures that the learned potential PET-MAD proposed. Each functional has its own relaxations. Against measurements, the constants d of stress-free cells in r²SCAN+rVV10 had errors of −22 to +28% (9 values) in AlN and its alloys."], "members": [{"member": "n = 0 (Al32Sc16N48)", "r²SCAN+rVV10": 12.06, "r²SCAN": 11.32, "PBEsol": 14.52, "LDA": 15.29, "HSE06": 12.17}, {"member": "n = 1 (Al31Sc16InN48)", "r²SCAN+rVV10": 11.97, "r²SCAN": 11.23, "PBEsol": 14.21, "LDA": 15.0, "HSE06": 12.0}, {"member": "n = 2 (Al30Sc16In2N48)", "r²SCAN+rVV10": 12.03, "r²SCAN": 11.27, "PBEsol": 14.13, "LDA": 14.93, "HSE06": 11.95}, {"member": "n = 4 (Al28Sc16In4N48)", "r²SCAN+rVV10": 11.15, "r²SCAN": 10.51, "PBEsol": 12.77, "LDA": 13.37, "HSE06": 11.01}, {"member": "n = 6 (Al26Sc16In6N48)", "r²SCAN+rVV10": 11.32, "r²SCAN": 10.64, "PBEsol": 12.61, "LDA": 13.15, "HSE06": 10.99}, {"member": "n = 8 (Al24Sc16In8N48)", "r²SCAN+rVV10": 10.98, "r²SCAN": 10.33, "PBEsol": 12.1, "LDA": 12.63, "HSE06": 10.59}], "agreement": {"margin": 0.05, "all methods": {"on_each_member's_sign": {"agree": 6, "disagree": 0}, "on_each_pair's_order": {"agree": 12, "disagree": 2, "too_close_to_tell": 1}}, "r²SCAN against r²SCAN+rVV10": {"on_each_member's_sign": {"agree": 6, "disagree": 0}, "on_each_pair's_order": {"agree": 13, "disagree": 0, "too_close_to_tell": 2}, "mean_difference": -0.702, "mean_absolute_difference_as_percent_of_the_mean_size": 6.1, "mean_absolute_difference_in_changes_between_members_as_percent_of_their_mean_size": 10.7}, "PBEsol against r²SCAN+rVV10": {"on_each_member's_sign": {"agree": 6, "disagree": 0}, "on_each_pair's_order": {"agree": 12, "disagree": 2, "too_close_to_tell": 1}, "mean_difference": 1.8, "mean_absolute_difference_as_percent_of_the_mean_size": 15.6, "mean_absolute_difference_in_changes_between_members_as_percent_of_their_mean_size": 115.4}, "LDA against r²SCAN+rVV10": {"on_each_member's_sign": {"agree": 6, "disagree": 0}, "on_each_pair's_order": {"agree": 12, "disagree": 2, "too_close_to_tell": 1}, "mean_difference": 2.48, "mean_absolute_difference_as_percent_of_the_mean_size": 21.4, "mean_absolute_difference_in_changes_between_members_as_percent_of_their_mean_size": 140.2}, "HSE06 against r²SCAN+rVV10": {"on_each_member's_sign": {"agree": 6, "disagree": 0}, "on_each_pair's_order": {"agree": 12, "disagree": 0, "too_close_to_tell": 3}, "mean_difference": -0.133, "mean_absolute_difference_as_percent_of_the_mean_size": 1.6, "mean_absolute_difference_in_changes_between_members_as_percent_of_their_mean_size": 41.9}}}, {"quantity": "the wurtzite phase's thickness coupling kt², in %", "methods_and_checks": ["DFT, for one domain at 0 K, from structures that the learned potential PET-MAD proposed. Each functional has its own relaxations. Against measurements, the coupling of stress-free cells in r²SCAN+rVV10 had errors of −4 to +94% (7 values) in AlN and its alloys."], "members": [{"member": "n = 0 (Al32Sc16N48)", "r²SCAN+rVV10": 21.0, "r²SCAN": 19.3, "PBEsol": 24.0, "LDA": 26.4, "HSE06": 21.4}, {"member": "n = 1 (Al31Sc16InN48)", "r²SCAN+rVV10": 20.7, "r²SCAN": 19.0, "PBEsol": 23.4, "LDA": 25.7, "HSE06": 20.9}, {"member": "n = 2 (Al30Sc16In2N48)", "r²SCAN+rVV10": 20.6, "r²SCAN": 18.8, "PBEsol": 23.0, "LDA": 25.4, "HSE06": 20.6}, {"member": "n = 4 (Al28Sc16In4N48)", "r²SCAN+rVV10": 18.6, "r²SCAN": 17.1, "PBEsol": 20.3, "LDA": 22.3, "HSE06": 18.5}, {"member": "n = 6 (Al26Sc16In6N48)", "r²SCAN+rVV10": 18.5, "r²SCAN": 16.9, "PBEsol": 19.6, "LDA": 21.5, "HSE06": 18.1}, {"member": "n = 8 (Al24Sc16In8N48)", "r²SCAN+rVV10": 17.6, "r²SCAN": 16.0, "PBEsol": 18.4, "LDA": 20.3, "HSE06": 17.1}], "agreement": {"margin": 0.15, "all methods": {"on_each_member's_sign": {"agree": 6, "disagree": 0}, "on_each_pair's_order": {"agree": 13, "disagree": 0, "too_close_to_tell": 2}}, "r²SCAN against r²SCAN+rVV10": {"on_each_member's_sign": {"agree": 6, "disagree": 0}, "on_each_pair's_order": {"agree": 13, "disagree": 0, "too_close_to_tell": 2}, "mean_difference": -1.65, "mean_absolute_difference_as_percent_of_the_mean_size": 8.5, "mean_absolute_difference_in_changes_between_members_as_percent_of_their_mean_size": 7.4}, "PBEsol against r²SCAN+rVV10": {"on_each_member's_sign": {"agree": 6, "disagree": 0}, "on_each_pair's_order": {"agree": 13, "disagree": 0, "too_close_to_tell": 2}, "mean_difference": 1.95, "mean_absolute_difference_as_percent_of_the_mean_size": 10.0, "mean_absolute_difference_in_changes_between_members_as_percent_of_their_mean_size": 64.5}, "LDA against r²SCAN+rVV10": {"on_each_member's_sign": {"agree": 6, "disagree": 0}, "on_each_pair's_order": {"agree": 13, "disagree": 0, "too_close_to_tell": 2}, "mean_difference": 4.1, "mean_absolute_difference_as_percent_of_the_mean_size": 21.0, "mean_absolute_difference_in_changes_between_members_as_percent_of_their_mean_size": 80.5}, "HSE06 against r²SCAN+rVV10": {"on_each_member's_sign": {"agree": 6, "disagree": 0}, "on_each_pair's_order": {"agree": 13, "disagree": 0, "too_close_to_tell": 2}, "mean_difference": -0.0667, "mean_absolute_difference_as_percent_of_the_mean_size": 1.4, "mean_absolute_difference_in_changes_between_members_as_percent_of_their_mean_size": 25.0}}}, {"quantity": "the wurtzite phase's C33, in GPa", "methods_and_checks": ["DFT, for one domain at 0 K, from structures that the learned potential PET-MAD proposed. Each functional has its own relaxations. Against measurements, the stiffness of stress-free cells in r²SCAN+rVV10 had errors of −16 to +14% (19 values) in AlN and its alloys."], "members": [{"member": "n = 0 (Al32Sc16N48)", "r²SCAN+rVV10": 209.0, "r²SCAN": 213.0, "PBEsol": 185.0, "LDA": 187.0, "HSE06": 208.0}, {"member": "n = 1 (Al31Sc16InN48)", "r²SCAN+rVV10": 208.0, "r²SCAN": 212.0, "PBEsol": 186.0, "LDA": 188.0, "HSE06": 208.0}, {"member": "n = 2 (Al30Sc16In2N48)", "r²SCAN+rVV10": 206.0, "r²SCAN": 210.0, "PBEsol": 185.0, "LDA": 187.0, "HSE06": 207.0}, {"member": "n = 4 (Al28Sc16In4N48)", "r²SCAN+rVV10": 211.0, "r²SCAN": 214.0, "PBEsol": 192.0, "LDA": 195.0, "HSE06": 212.0}, {"member": "n = 6 (Al26Sc16In6N48)", "r²SCAN+rVV10": 208.0, "r²SCAN": 211.0, "PBEsol": 191.0, "LDA": 195.0, "HSE06": 210.0}, {"member": "n = 8 (Al24Sc16In8N48)", "r²SCAN+rVV10": 206.0, "r²SCAN": 209.0, "PBEsol": 191.0, "LDA": 195.0, "HSE06": 209.0}], "agreement": {"margin": 1.5, "all methods": {"on_each_member's_sign": {"agree": 6, "disagree": 0}, "on_each_pair's_order": {"agree": 2, "disagree": 3, "too_close_to_tell": 10}}, "r²SCAN against r²SCAN+rVV10": {"on_each_member's_sign": {"agree": 6, "disagree": 0}, "on_each_pair's_order": {"agree": 9, "disagree": 0, "too_close_to_tell": 6}, "mean_difference": 3.5, "mean_absolute_difference_as_percent_of_the_mean_size": 1.7, "mean_absolute_difference_in_changes_between_members_as_percent_of_their_mean_size": 26.5}, "PBEsol against r²SCAN+rVV10": {"on_each_member's_sign": {"agree": 6, "disagree": 0}, "on_each_pair's_order": {"agree": 4, "disagree": 2, "too_close_to_tell": 9}, "mean_difference": -19.7, "mean_absolute_difference_as_percent_of_the_mean_size": 9.5, "mean_absolute_difference_in_changes_between_members_as_percent_of_their_mean_size": 182.4}, "LDA against r²SCAN+rVV10": {"on_each_member's_sign": {"agree": 6, "disagree": 0}, "on_each_pair's_order": {"agree": 4, "disagree": 2, "too_close_to_tell": 9}, "mean_difference": -16.8, "mean_absolute_difference_as_percent_of_the_mean_size": 8.1, "mean_absolute_difference_in_changes_between_members_as_percent_of_their_mean_size": 232.4}, "HSE06 against r²SCAN+rVV10": {"on_each_member's_sign": {"agree": 6, "disagree": 0}, "on_each_pair's_order": {"agree": 6, "disagree": 0, "too_close_to_tell": 9}, "mean_difference": 1.0, "mean_absolute_difference_as_percent_of_the_mean_size": 0.6, "mean_absolute_difference_in_changes_between_members_as_percent_of_their_mean_size": 76.5}}}]}